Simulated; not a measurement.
{"guest": "S", "face": "RuAl(100)", "about": "S in place of Al, from the face inwards. That bears on whether it gathers at the face of a growing film of RuAl, or is buried in it. The face was cut from the crystal with a = 2.99 Å, with Al outermost.", "method": "Plane-wave PAW DFT in VASP 6.6.1, with its usual datasets at 450 eV. rev-vdW-DF2 made the structures, from the proposals of the learned potential PET-MAD. RPBE, BEEF-vdW and r²SCAN+rVV10 are single points on those, with all lengths scaled to each one's own lattice. The face is an ideal one, in a small cell with no other defect, and energies are electronic unless they say otherwise. The slab is Al40Ru32, 11.8 Å thick with its lowest 24 atoms held, in a cell of 0.72 nm² by 25.5 Å. Its k-mesh is 3×3 for structures and 4×4 shifted for energies, which are extrapolated from a Gaussian smearing of 0.2 eV, and have a dipole correction. The slab's runs have no spin, and each state was tested for a magnet from one start in rev-vdW-DF2. Against rev-vdW-DF2's, lengths are +1.0% in RPBE, +0.6% in BEEF-vdW, -0.4% in r²SCAN+rVV10. The guest is counted from H2S less H2, in the gas, and the atom that it replaces from solid Al, which needn't be in equilibrium with this compound.", "search": "One Al atom was replaced in each of 3 of its planes. At each site, PET-MAD relaxed 32 starts up to 1.5 Å off the site, and DFT the lowest one or two that stayed within 2.4 Å of it and left the other atoms on theirs. Any structure in which whole planes of the film had slid was set aside, even if lower, since these values are for the unfaulted film. The guest may be lower between the atoms, on top of the face, or where a neighbour has filled the site, none of which is sought here, and nor is any barrier.", "known_errors": ["Our check against measurements, mostly quoted ones, had only lone atoms in pure metals, with no halogen and only two on a lattice site. It added the interstitials' zero-point energies. For the deepest H's energy against the enthalpy of solution in the bulk, in 14 cases (H), rev-vdW-DF2 was off by a mean 0.11 eV (24% of their mean size), and by 21% in the changes between them, which met our mark. The first figure is 42% in RPBE, 52% in BEEF-vdW and 23% in r²SCAN+rVV10. For the face's state against the deepest, beside the enthalpy of segregation, in 15 cases (C, S, Si and H), rev-vdW-DF2 was off by a mean 0.29 eV (23% of their mean size), and by 56% in the changes between them, which missed our mark. The first figure is 25% in RPBE, 25% in BEEF-vdW and 30% in r²SCAN+rVV10. Those on a lattice site were off by 0.70 eV (50%) and 0.75 eV (79%), against measurements that we had marked beforehand as weak.", "In random samples, the differences between a case's states and tops moved by a mean 0.01 eV (1% of their mean size) and at most 0.10 eV, in 174 cases, with two more k-points each way in rev-vdW-DF2. Lone atoms' formation energies then moved by a mean 0.01 eV (1% of their mean size) and at most 0.14 eV, in 171 cases. The Bader charges' grid wasn't tested.", "Our DFT code, a second code with its own datasets, differed on the energies between states and tops by a mean 0.02 eV (1% of their mean size) and at most 0.14 eV, in 122 cases, and in r²SCAN+rVV10 by a mean 0.02 eV (1% of their mean size) and at most 0.15 eV, in 122 cases. It didn't repeat the formation energies.", "On lattice sites, a larger slab moved those differences in rev-vdW-DF2 by a mean 0.11 eV (13% of their mean size) and at most 0.53 eV, in 18 cases, and the formation energies by a mean 0.09 eV (5% of their mean size) and at most 0.59 eV, in 20 cases.", "Between the atoms, a larger slab moved those differences in rev-vdW-DF2 by a mean 0.08 eV (4% of their mean size) and at most 0.37 eV, in 9 cases, and the formation energies by a mean 0.05 eV (4% of their mean size) and at most 0.20 eV, in 9 cases.", "With three times the starts, on the same potential, 1 of 119 states and 1 of 15 tops were new or over 0.05 eV lower."], "sites": [{"site_under_the_outermost_atoms_Å": 0.0, "the_guest_lies": "in the site", "formation_energy_eV": {"rev-vdW-DF2": -0.11, "RPBE": 0.38, "BEEF-vdW": 0.1, "r²SCAN+rVV10": 0.1, "range": "0.49 eV, 284% of their mean size", "signs": "differ"}, "energy_over_that_at_5.8_Å_eV": {"rev-vdW-DF2": -1.39, "RPBE": -1.62, "BEEF-vdW": -1.6, "r²SCAN+rVV10": -1.42, "range": "0.23 eV, 15% of their mean size", "signs": "agree"}, "in_rev-vdW-DF2": {"move_off_the_site_Å": 0.03, "height_over_the_clean_face's_outermost_atoms_Å": 0.03, "nearest_neighbours_Å": {"Ru": [2.36, 2.36, 2.36, 2.36]}, "bader_charge_e": -0.52, "largest_move_of_a_film_atom_Å": 0.12, "it_and_its_neighbours_Å": "S 0.00 0.00 0.03; Ru 0.00 2.05 -1.16; Ru 0.00 -2.05 -1.16; Ru -2.05 0.00 -1.16; Ru 2.05 0.00 -1.16"}}, {"site_under_the_outermost_atoms_Å": 2.8, "the_guest_lies": "in the site", "formation_energy_eV": {"rev-vdW-DF2": 1.67, "RPBE": 2.39, "BEEF-vdW": 2.09, "r²SCAN+rVV10": 2.01, "range": "0.72 eV, 35% of their mean size", "signs": "agree"}, "energy_over_that_at_5.8_Å_eV": {"rev-vdW-DF2": 0.39, "RPBE": 0.38, "BEEF-vdW": 0.39, "r²SCAN+rVV10": 0.49, "range": "0.11 eV, 27% of their mean size", "signs": "agree"}, "in_rev-vdW-DF2": {"move_off_the_site_Å": 0.1, "height_over_the_clean_face's_outermost_atoms_Å": -2.92, "nearest_neighbours_Å": {"Ru": [2.36, 2.36, 2.47, 2.47, 2.5, 2.5, 2.72, 2.73]}, "bader_charge_e": -0.49, "largest_move_of_a_film_atom_Å": 0.23, "it_and_its_neighbours_Å": "S 0.00 0.00 -2.92; Ru -1.99 0.00 -4.18; Ru 2.00 0.00 -4.18; Ru 0.01 -1.97 -1.44; Ru 0.01 1.97 -1.44; Ru 0.00 2.08 -4.29; Ru 0.00 -2.08 -4.29; Ru -2.11 0.00 -1.20; Ru 2.12 0.00 -1.19"}}, {"site_under_the_outermost_atoms_Å": 5.8, "the_guest_lies": "in the site", "formation_energy_eV": {"rev-vdW-DF2": 1.28, "RPBE": 2.0, "BEEF-vdW": 1.7, "r²SCAN+rVV10": 1.52, "range": "0.72 eV, 44% of their mean size", "signs": "agree"}, "in_rev-vdW-DF2": {"move_off_the_site_Å": 0.0, "height_over_the_clean_face's_outermost_atoms_Å": -5.79, "nearest_neighbours_Å": {"Ru": [2.48, 2.48, 2.48, 2.48, 2.48, 2.48, 2.49, 2.49], "Al": [2.99]}, "bader_charge_e": -0.49, "largest_move_of_a_film_atom_Å": 0.11, "it_and_its_neighbours_Å": "S 0.00 0.00 -5.79; Ru 0.00 -2.03 -4.37; Ru 2.03 0.00 -4.37; Ru 0.00 2.03 -4.37; Ru -2.03 0.00 -4.37; Ru -2.04 0.00 -7.21; Ru 0.00 2.04 -7.21; Ru 2.04 0.00 -7.21; Ru 0.00 -2.04 -7.21; Al 0.00 0.00 -8.78"}}], "run_times": ["rev-vdW-DF2 single points on a crystal at several volumes in VASP, 2 runs (1 to 2 atoms): 364 to 379 s each on 16 vCPUs (AMD EPYC).", "RPBE single points on a crystal at several volumes in VASP, 2 runs (1 to 2 atoms): 19 to 29 s each on 16 vCPUs (AMD EPYC).", "BEEF-vdW single points on a crystal at several volumes in VASP, 2 runs (1 to 2 atoms): 347 to 378 s each on 16 vCPUs (AMD EPYC).", "r²SCAN+rVV10 single points on a crystal at several volumes in VASP, 2 runs (1 to 2 atoms): 96 to 100 s each on 16 vCPUs (AMD EPYC).", "a search with the learned potential PET-MAD, 4 runs (72 atoms): 42 to 59 s each on 16 vCPUs (AMD EPYC).", "rev-vdW-DF2 relaxation of a slab in VASP, with the learned potential PET-MAD choosing the steps, 5 runs (72 atoms): 925 to 2,263 s each on 16 vCPUs (AMD EPYC, Intel Xeon).", "rev-vdW-DF2 single point on a slab in VASP, with Bader's charges by critic2, 4 runs (72 atoms): 734 to 898 s each on 16 vCPUs (AMD EPYC).", "RPBE, BEEF-vdW and r²SCAN+rVV10 single points on a slab in VASP, 4 runs (72 atoms): 2,734 to 3,478 s each on 16 vCPUs (AMD EPYC, Intel Xeon).", "rev-vdW-DF2 test for spin in VASP, 4 runs (72 atoms): 1,942 to 2,709 s each on 16 vCPUs (AMD EPYC).", "rev-vdW-DF2 relaxation of a molecule, and its single points in four functionals, in VASP, 2 runs (2 to 3 atoms): 132 to 206 s each on 16 vCPUs (AMD EPYC)."]}